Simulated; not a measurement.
{"formula": "SiI2Br", "space_group": "C2/m", "property": "effective masses", "method": {"name": "r²SCAN+rVV10 without spin–orbit coupling or phonons, as the bare bands' conductivity masses, averaged over each edge's carriers at 300 K", "program": "The DFT code and BoltzTraP2 26.3.1", "known_error": "We have no test on crystals of molecules, whose masses depend strongly on the functional, and whose real carriers often hop as small polarons."}, "notes": ["A carrier's mass is the harmonic mean over directions.", "The distance to the next band is the least at one k-point, among the states within 0.1 eV of the edge.", "Spin–orbit coupling on its heavy atoms can change the masses markedly.", "Coordinates of k are in the reciprocal axes of the conventional cell.", "The remaining notes are on the crystal's structure and ground state.", "In a crystal of molecules, the gap in r²SCAN+rVV10 was typically 35 to 45% narrower than by G₀W₀ in our tests.", "With spin–orbit coupling a gap in r²SCAN+rVV10 is usually too narrow, so it needn't be nearer the real one than the gap without."], "structure": {"cell": {"a": 6.836, "b": 12.452, "c": 7.51, "beta": 103.66}, "sites": [["Si", "4i", 0.0462, 0, 0.1598], ["I", "8j", 0.2445, 0.1612, 0.2588], ["Br", "4i", 0.2344, 0, 0.7413]], "relaxed_in": "r²SCAN+rVV10", "starting_structure": "a calculated one, made by putting other elements into a structure from the Materials Project or the Crystallography Open Database and relaxing it with the learned potential PET-OMat"}, "values": {"electron_mass_mₑ": 0.87, "electron_masses_by_direction_mₑ": {"at 4° from the normal to the bc plane": 0.67, "along b": 0.76, "at 4° from c": 1.6}, "electron_density_of_states_mass_mₑ": 1.4, "effective_density_of_conduction_states_at_300_K_per_cm3": 4e+19, "conduction_bottom_at": "near k = (0.64, 0, −0.05)", "distance_to_the_next_conduction_band_eV": 0.47, "hole_mass_mₑ": 3.0, "hole_masses_by_direction_mₑ": {"along b": 2.4, "at 4° from [101]": 2.4, "along [10−1]": 6.0}, "hole_density_of_states_mass_mₑ": 6.0, "effective_density_of_valence_states_at_300_K_per_cm3": 3.7e+20, "valence_top_at": "zone-boundary point k = (0, 1, 0)", "distance_to_the_next_valence_band_eV": 0.01}, "ground_state": {"method": "r²SCAN+rVV10", "program": "dft", "energy_above_hull_meV_per_atom": 8, "magnetic_order": "none"}, "run_times": {"this_property": ["r²SCAN+rVV10 single point with band energies, 5 runs (8 atoms, 30 k-points): from 7 s (bands at 63 k-points) to 18 s (bands at 320 k-points) on 16 vCPUs (Intel Xeon), summing to 65 s.", "r²SCAN+rVV10 single point with band energies (8 atoms, 30 k-points, bands at 2 k-points): 17 s on 4 vCPUs (Intel Xeon).", "BoltzTraP2, band interpolation and Boltzmann transport (8 atoms, 6 bands, 568 irreducible k-points): 7 s on 4 vCPUs (AMD EPYC).", "Together these used 19 vCPU-minutes."]}}